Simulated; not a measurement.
{"formula": "Sr4YS5", "space_group": "I4/m", "property": "electric field gradients and quadrupole couplings", "method": {"name": "r²SCAN+rVV10", "program": "dft", "known_error": "In our tests on 74 crystals, 83 quadrupole couplings of various elements lay typically 10% from the measured ones, and within 25% four times in five, though small ones can be far off."}, "notes": ["The gradients are for atoms at rest. Vzz is the tensor's principal value of largest size. A coupling is the size of eQVzz/h, for the isotope's tabulated quadrupole moment Q (Stone, IAEA, INDC(NDS)-0833, 2021). A site's number counts its element's sites in the structure's order."], "caution": "Some of these results are doubtful; see the notes after them.", "values": {"sites": {"Sr": {"Vzz_1e21_V_per_m2": 2.28, "asymmetry": 0.01, "isotope": "87Sr", "quadrupole_coupling_size_MHz": 16.8, "highest_NQR_line_MHz": 2.8}, "Y": {"Vzz_1e21_V_per_m2": 5.5, "asymmetry": 0.0}, "S1": {"Vzz_1e21_V_per_m2": 3.88, "asymmetry": 0.0, "Vzz_axis": "along c (towards a neighbouring Y)", "isotope": "33S", "quadrupole_coupling_size_MHz": 6.51, "highest_NQR_line_MHz": 3.25}, "S2": {"Vzz_1e21_V_per_m2": 1.62, "asymmetry": 0.06, "Vzz_axis": "at right angles to c (along its bonds to Sr and Y)", "isotope": "33S", "quadrupole_coupling_size_MHz": 2.72, "highest_NQR_line_MHz": 1.36}}}, "structure": {"cell": {"a": 9.309, "c": 5.891}, "sites": [["Sr", "8h", 0.1999, 0.4033, 0], ["Y", "2a", 0, 0, 0], ["S", "2b", 0, 0, 0.5], ["S", "8h", 0.0953, 0.7143, 0]], "relaxed_in": "r²SCAN+rVV10", "starting_structure": "a calculated one from the Alexandria database"}, "ground_state": {"method": "r²SCAN+rVV10", "program": "dft", "energy_above_hull_meV_per_atom": 38, "magnetic_order": "none"}, "notes_on_the_results": {"notes": ["By Löwdin's projections, S1's p orbital along the axis of Vzz holds 1.56 electrons, and the two across it 1.62 each on average; S2's p orbital along the axis of Vzz holds 1.58 electrons, and the two across it 1.61 each on average. These counts move charge from anions to cations, so they compare only between sites with like neighbours, and to about 0.03 electron. In our tests an imbalance of under 0.2 electron followed the gradient poorly.", "At Sr and Y, a coarser mesh of k-points may change the gradient by up to a quarter, or by 0.04 × 10²¹ V/m² where it is small."]}, "run_times": {"this_property": ["r²SCAN+rVV10 single point with electric field gradients, 2 runs (10 atoms): 10 s (768 k-points) and 20 s (2,048 k-points) on 16 vCPUs (AMD EPYC).", "r²SCAN+rVV10 single point (10 atoms, 360 k-points): 10 s on 16 vCPUs (AMD EPYC).", "Together these used 11 vCPU-minutes."]}}